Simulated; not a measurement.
{"formula": "MgVNi2", "space_group": "P4/mmm", "property": "electric field gradients and quadrupole couplings", "method": {"name": "r²SCAN", "program": "our DFT code", "known_error": "In our tests on 74 crystals, none a known magnet or with a U, 83 quadrupole couplings lay typically 10% from the measured ones, but small ones can be far off, and in four salts with nearly degenerate d orbitals Fe's Mössbauer splittings were mostly 1.6 to 3 times too large."}, "notes": ["The gradients are for atoms at rest. Vzz is the tensor's principal value of largest size. A coupling is the size of eQVzz/h, for the isotope's tabulated quadrupole moment Q (Stone, IAEA, INDC(NDS)-0833, 2021).", "The gradient at Ni is less sure than the known error says. In our repeats of gradients over 0.3 × 10²¹ V/m² that passed our other checks, our DFT code's and VASP's sizes differed by over a quarter at 17 of 48 sites of Ni and 12 of 44 of Ir, against 4% of all others.", "The gradients are those of the magnetic state, whose order, uneven filling of the orbitals or slight distortion can give a site a gradient or an asymmetry that the structure's symmetry forbids. Where it makes a site's atoms differ, the largest is given. An NQR line leaves out the hyperfine field of that order, which would split it."], "caution": "Some of these results are doubtful; see the notes after them.", "structure": {"cell": {"a": 2.937, "c": 6.171}, "sites": [["Mg", "1a", 0, 0, 0], ["V", "1b", 0, 0, 0.5], ["Ni", "2h", 0.5, 0.5, 0.2958]], "relaxed_in": "r²SCAN", "starting_structure": "a calculated one from the Alexandria database"}, "values": {"sites": {"Mg": {"Vzz_1e21_V_per_m2": -1.32, "asymmetry": 0.0, "isotope": "25Mg", "quadrupole_coupling_size_MHz": 6.35, "highest_NQR_line_MHz": 1.9}, "V": {"Vzz_1e21_V_per_m2": 1.37, "asymmetry": 0.0, "Vzz_axis": "along c", "isotope": "51V", "quadrupole_coupling_size_MHz": 1.72, "highest_NQR_line_MHz": 0.369}, "Ni": {"Vzz_1e21_V_per_m2": -4.57, "asymmetry": 0.0, "isotope": "61Ni", "quadrupole_coupling_size_MHz": 17.9, "highest_NQR_line_MHz": 8.96}}}, "ground_state": {"method": "r²SCAN", "program": "our DFT code", "energy_above_hull_meV_per_atom": 72, "magnetic_order": "antiferromagnetic"}, "notes_on_the_results": {"notes": ["By Löwdin's projections, V's d orbitals hold 4.02 electrons, and dxy + dx²−y² − (dxz + dyz)/2 − dz² is −0.08, with z along the axis of Vzz. These counts move charge from anions to cations, so they compare only between sites with like neighbours, and to about 0.03 electron. A positive imbalance makes Vzz more positive, but uneven p orbitals, which aren't counted, often outweigh it.", "At Mg and Ni, a coarser mesh of k-points may change the gradient by up to a quarter, or by 0.04 × 10²¹ V/m² where it is small.", "The remaining notes are on the crystal's structure and ground state.", "Only some starts reach its moments, and DFT often gives such a metal moments that the real one lacks, so this one's may not be real."]}, "run_times": {"this_property": ["Our DFT code, r²SCAN single point with electric field gradients, 2 runs (8 atoms, spin-polarised): 21 s (1,694 k-points) and 39 s (3,528 k-points) on 16 vCPUs (AMD EPYC).", "Our DFT code, r²SCAN single point (8 atoms, 2,016 k-points, spin-polarised): 21 s on 16 vCPUs (AMD EPYC).", "Together these used 22 vCPU-minutes."]}}